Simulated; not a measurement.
{"formula": "K2Na4Fe2O5", "space_group": "P4_2/mnm", "property": "effective masses", "method": {"name": "r²SCAN+U without spin–orbit coupling or phonons, as the bare bands' conductivity masses, averaged over each edge's carriers at 300 K", "program": "The DFT code and BoltzTraP2 26.3.1"}, "notes": ["A carrier's mass is the harmonic mean over directions.", "The distance to the next band is the least at one k-point, among the states within 0.1 eV of the edge.", "The masses are averaged over magnetic domains.", "The moments are held in their order, which a real crystal may have lost at 300 K. Another order, even of nearly the same energy, can halve or double a heavy mass.", "These masses can depend strongly on the U, and with the same U two codes differed by a quarter in one of our tests. Real carriers in such a crystal may hop as small polarons, which are left out.", "The remaining notes are on the crystal's structure and ground state.", "In our tests on oxides, the gap in r²SCAN with a U missed measured ones by 0.5 eV on average, and was about as often too wide as too narrow.", "r²SCAN+U can choose the wrong magnetic order, or give one to a crystal that really has none."], "caution": "Some of these results are doubtful; see the notes after them.", "structure": {"cell": {"a": 6.365, "c": 10.355}, "sites": [["K", "4f", 0.3101, 0.3101, 0], ["Na", "4d", 0, 0.5, 0.25], ["Na", "4e", 0, 0, 0.2228], ["Fe", "4g", 0.2088, 0.7912, 0], ["O", "2a", 0, 0, 0], ["O", "8j", 0.2118, 0.2118, 0.3358]], "relaxed_in": "r²SCAN+U (U = 2.5 eV on Fe)", "starting_structure": "a calculated one from the Materials Cloud three-dimensional crystals database, as copied in the data set Massive Atomic Diversity"}, "values": {"electron_mass_mₑ": 0.67, "electron_masses_by_direction_mₑ": {"in the ab plane": 0.74, "along c": 0.58}, "electron_density_of_states_mass_mₑ": 0.67, "effective_density_of_conduction_states_at_300_K_per_cm3": 1.4e+19, "conduction_bottom_at": "Γ", "distance_to_the_next_conduction_band_of_its_spin_eV": 1.11, "hole_mass_mₑ": 8.7, "hole_masses_by_direction_mₑ": {"in the ab plane": 10, "along c": 6.9}, "hole_density_of_states_mass_mₑ": 12, "effective_density_of_valence_states_at_300_K_per_cm3": 1e+21, "valence_top_at": "X", "distance_to_the_next_valence_band_of_its_spin_eV": 0.0}, "ground_state": {"method": "r²SCAN+U", "program": "dft", "energy_above_hull_meV_per_atom": 17, "magnetic_order": "antiferromagnetic"}, "notes_on_the_results": {"notes": ["HSE06 puts the valence top at A, so the holes' masses may differ from these.", "The remaining notes are on the crystal's structure and ground state.", "The lowest calculated mixture of competing phases rests on the fitted energy of Fe, with which that metal's compounds are usually off by 0.1 eV for each of its atoms, and seldom by over 0.3. Alloys and other metal-rich compounds of Fe are left out in r²SCAN+U, and one of them might lower the mixture."], "on_the_method": {"known_error": "We have no test on magnets or on bands as narrow as its holes', whose masses depend strongly on the functional and the U, and whose real carriers often hop as small polarons."}}, "run_times": {"this_property": ["r²SCAN+U single point with band energies, 5 runs (26 atoms, 96 k-points, spin-polarised): from 47 s (bands at 38 k-points) to 2.6 min (bands at 320 k-points) on 16 vCPUs (AMD EPYC), summing to 9.4 min.", "BoltzTraP2, band interpolation and Boltzmann transport (26 atoms, 14 bands, 374 irreducible k-points): 6 s on 4 vCPUs (Intel Xeon).", "Together these used 2.5 vCPU-hours."]}}